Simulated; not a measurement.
{"film": "amorphous In–Ga–Zn oxide (In:Ga:Zn = 3:1:1)", "defect": "an oxygen vacancy", "method": "Plane-wave PAW DFT in VASP 6.6.1, with the potentials In_d, Ga_d_GW, Zn, O and H, at 450 eV, in a periodic amorphous cell of about 72 metal atoms, made self-consistent at the one k-point (¼, ¼, ¼). Each run begins with a rough one in PBEsol, which in a charged cell gives a BRMIX warning, as it starts from neutral atoms. Every run is a single point at a structure that r²SCAN relaxed in our DFT code, in a cell that a learned potential had quenched. A defect's structure is a minimum from a search about one site. It needn't be the lowest there, nor its charge the stable one. The cell has one defect for about 100 O, and a uniform background cancels any charge. Its O are matched to the perfect film's by the least movement, which also names any vacant site, and a distance from the defect is from the nearest of that site and its H. r²SCAN and LAK are meta-GGAs, and HSE06 is a screened hybrid. A quadrupole coupling, as NMR sees it, is C_Q = eQV_zz/h, where V_zz is the largest principal value in size of the electric field gradient at the nucleus, with the atoms at rest and no spin. η is that tensor's asymmetry, from 0 to 1, and near 1 the sign of C_Q means little. Q is 2.85783 for ²H, −25.58 for ¹⁷O, 772 for ¹¹⁵In, 107 for ⁷¹Ga and 122 for ⁶⁷Zn, in mb (Pyykkö, Mol. Phys. 116, 1328, 2018), the last good to 8%. The cores are frozen, so their polarisation is left out. The atoms described are any H, any hydroxyl's O, the nearest metal to any H on metal and, where electrons are trapped, the nearby metal or pair of metals whose spheres gain most s electrons in r²SCAN. Beside an H, those must also match the metals that hold the electrons in our DFT code. If that leaves no O or no metal, the most changed one is added, which is that within 4 Å whose 1s level the defect moves most, up or down. In, Ga and Zn count as bonded to O within 2.65, 2.35 and 2.5 Å, and to H within 2.45, 2.2 and 2.25, and H to O within 1.3.", "film's_making": "The film is modelled by 8 cubic, periodic and stoichiometric cells of 168 atoms, with no surface and no hydrogen of their own. A learned potential cooled each from a melt, at 10 K/ps from 1,900 to 700 K, at no pressure. r²SCAN relaxed the cells to zero pressure, though a cube keeps a shear stress of about 1 GPa, and aged them: it put a vacancy (neutral, and +2) or a proton at each O, or a hydride beside each metal atom, relaxed, undid that and relaxed again, and kept any form that was over 0.04 eV lower with no O–O or metal–metal bond. A wider search can still find lower ones. A sputtered or ALD film isn't made so, and its structure may differ.", "known_errors": "Against PySCF's r²SCAN with all electrons in 11 small molecules, the gradients at In, Ga and Zn were on average 10 to 12% too small with the usual potentials, and 2 to 4% with semicore ones, which free the next s and p shells. With either they were about 4% too small at O, and 3% too large at H. In four cells of amorphous InGaZnO₄, semicore potentials raised In's by 10%, Ga's by 9% and Zn's by 4%. No value here is corrected for that. In five defects' cells with the usual potentials, a cutoff of 600 eV or four k-points moved an element's in r²SCAN by under 1% on average. No larger cell was tried, and no second code has repeated a film.", "lab_check": "Against seven measured couplings of Zn, Ga and O in crystalline oxides and hydroxides, r²SCAN's median miss was 20%, which misses our bar of 15%, LAK's 20% and HSE06's 18%. r²SCAN's were 20 to 26% too small at three Ga, 43% at the one Zn, and up to 17% too large at three O. With semicore potentials, which we tried afterwards, its median miss was 18%. We found none at In or H, or in a film.", "series": "Quadrupole couplings: oxygen vacancies in amorphous In–Ga–Zn oxide (In:Ga:Zn = 3:1:1)", "cell": {"name": "cell 2, site 106", "atoms_with_no_defect": "In42 Ga14 Zn14 O98", "side_Å": 12.91, "film's_density_g/cm³": 6.27}, "charge": "+2", "metals_about_the_vacant_site_in_the_perfect_film": "In2Zn2", "atoms_within_4_Å_of_the_defect_or_described_below,_by_their_numbers_in_this_cell,_xyz_in_Å": "the vacant site: 0.00 0.00 0.00; Zn 59: 0.43 -1.19 1.81; O 135: 2.03 -0.59 0.73; In 29: 2.07 0.10 -1.26; In 37: -0.95 1.70 1.55; O 126: 0.30 -2.55 0.16; O 106: -2.39 -0.98 -0.27; O 105: 0.69 1.04 -2.38; Zn 63: -1.19 -2.20 -1.05; O 111: 0.79 0.89 2.49; O 113: -1.58 -0.32 2.27; O 145: -2.39 2.13 0.18; O 110: 2.57 2.17 -0.20; O 93: -2.10 1.39 -2.34; Ga 44: -3.19 0.37 -1.24; Ga 51: -2.80 -1.41 1.44; In 31: 2.66 1.37 1.76; O 154: 0.17 3.49 0.83; In 13: -0.74 0.06 -3.53; O 119: -1.03 -1.99 -2.91; O 163: 2.20 -1.75 -2.36; In 17: -1.56 3.47 -1.14; In 5: 2.08 -3.30 -0.73", "nuclei": [{"nucleus": "¹⁷O of atom 105", "is": "the most changed O within 4 Å", "neighbours_(and_how_many_O_each_metal_has)": "In at 2.01 Å (5 O), In at 2.08 Å (6 O), In at 2.16 Å (5 O)", "from_the_defect_Å": 2.69, "in_the_perfect_film": "In at 2.03 Å (6 O), In at 2.06 Å (6 O), In at 2.09 Å (6 O)", "moved_from_there_Å": 0.44, "in_the_perfect_film_in_r²SCAN": {"C_Q_MHz": 4.93, "η": 0.35}, "C_Q_MHz": {"r²SCAN": 4.82, "LAK": 4.42, "HSE06": 5.11}, "η": {"r²SCAN": 0.51, "LAK": 0.53, "HSE06": 0.52}}, {"nucleus": "¹¹⁵In of atom 37", "is": "the most changed metal within 4 Å", "neighbours": "O at 2.03, 2.03, 2.14, 2.23 and 2.23 Å; nearest metal Ga at 3.05 Å", "from_the_defect_Å": 2.49, "in_the_perfect_film": "O at 2.07, 2.12, 2.17, 2.20, 2.23 and 2.36 Å; nearest metal Zn at 3.04 Å", "moved_from_there_Å": 0.32, "in_the_perfect_film_in_r²SCAN": {"C_Q_MHz": 207, "η": 0.57}, "C_Q_MHz": {"r²SCAN": -307, "LAK": -303, "HSE06": -326}, "η": {"r²SCAN": 0.23, "LAK": 0.23, "HSE06": 0.24}}], "other_atoms_within_4_Å": {"columns": "the atom (and its neighbours), its distance from the defect in Å, C_Q in MHz in the perfect film in r²SCAN, the same here in r²SCAN, LAK and HSE06, and η here in r²SCAN", "rows": ["Zn 59 (5 O) 2.21 21.7 24.3 24.9 24.4 0.89", "O 135 (In2GaZn) 2.24 -2.29 -3.33 -3.22 -3.45 0.88", "In 29 (5 O, was 6 O) 2.42 193 160 160 169 0.79", "O 126 (In2Zn2) 2.58 2.43 1.87 1.82 1.98 0.67", "O 106 (Ga2Zn) 2.60 4.80 5.74 5.35 5.95 0.30", "Zn 63 (4 O) 2.71 22.0 27.3 27.7 27.7 0.20", "O 111 (In2GaZn) 2.76 2.94 2.93 2.77 3.08 0.27", "O 113 (InGaZn2, was InGaZn) 2.78 -3.51 -2.60 -2.45 -2.75 0.70", "O 145 (In2Zn) 3.21 4.29 4.24 4.00 4.44 0.62", "O 110 (In3Ga) 3.37 -3.19 -3.06 -2.97 -3.13 0.72", "O 93 (In2Ga2, was InGa2) 3.44 3.75 2.53 2.38 2.67 0.85", "Ga 44 (4 O) 3.44 -13.6 -9.0 -9.2 -9.1 0.93", "Ga 51 (4 O) 3.45 24.6 22.6 22.6 23.5 1.00", "In 31 (5 O) 3.47 302 208 205 221 0.60", "O 154 (In2Ga2) 3.59 4.43 4.92 4.69 5.07 0.32", "In 13 (6 O) 3.60 83 -113 -112 -120 0.40", "O 119 (In3Zn) 3.68 3.57 -3.10 -2.94 -3.30 0.65", "O 163 (In4) 3.68 1.31 -1.77 -1.67 -1.84 0.46", "In 17 (6 O, was 5 O) 3.97 -271 -254 -252 -267 0.36", "In 5 (5 O) 3.97 157 -149 -147 -156 0.93"]}, "run_times": ["r²SCAN ground state, with core levels and field gradients, in VASP, 2 runs (167 to 168 atoms): 489 to 664 s each on 16 vCPUs (AMD EPYC).", "LAK ground state, with core levels and field gradients, in VASP (167 atoms): 508 s on 16 vCPUs (AMD EPYC).", "HSE06 ground state, with core levels and field gradients, in VASP (167 atoms): 3,298 s on 16 vCPUs (AMD EPYC)."]}